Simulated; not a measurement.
{"formula": "EuCd(OH)2Cl2", "space_group": "P3m1", "property": "magnetic ground state among collinear orders", "method": {"name": "r²SCAN", "program": "dft", "known_error": "On compounds whose moments are Eu's in our tests, it told rightly whether a magnet has a net moment or is an antiferromagnet in 40 of 65, gave a net moment to 25 of the 51 antiferromagnets, and gave moments to all 6 that have no magnetic order. Its competing phases and elements may have used any of our builds. Put on one zero, their energies agreed within 0.13 meV per atom in nine of ten, but about one magnetic run in fifty ended in another state."}, "notes": ["The moments are spins alone, and a site's is that within a sphere whose radius is about 0.4 of its atom's shortest bond.", "The polarisation is averaged over about 0.1 eV.", "r²SCAN can make the volume of a compound of divalent Eu 5% too small.", "r²SCAN can choose the wrong magnetic order in a metal."], "caution": "Some of these results are doubtful; see the notes after them.", "structure": {"cell": {"a": 3.919, "c": 9.91}, "sites": [["Eu", "1a", 0, 0, 0], ["Cd", "1b", "1/3", "2/3", 0.4906], ["O", "1c", "2/3", "1/3", 0.0768], ["O", "1c", "2/3", "1/3", 0.5502], ["H", "1c", "2/3", "1/3", 0.1745], ["H", "1c", "2/3", "1/3", 0.648], ["Cl", "1a", 0, 0, 0.3153], ["Cl", "1b", "1/3", "2/3", 0.8097]], "relaxed_in": "r²SCAN", "starting_structure": "a calculated one from the Open Quantum Materials Database"}, "values": {"magnetic_order": "ferromagnetic", "kind_of_order_is_decided_in_this_method": false, "net_moment_μB_per_formula_unit": 6.9, "magnetisation_T": 0.61, "site_moments_μB": {"Eu": 6.61}, "spin_polarisation_at_fermi_level_percent": 87, "list_of_orders": [{"order": "spins opposed in none of the Eu–Eu pairs at 3.92 Å, none at 6.79 Å and all at 9.91 Å", "energy_meV_per_magnetic_atom": -0.5}, {"order": "parallel spins", "energy_meV_per_magnetic_atom": 0}, {"order": "spins opposed in none of the Eu–Eu pairs at 3.92 Å, none at 6.79 Å and half at 9.91 Å", "energy_meV_per_magnetic_atom": 0.1}, {"order": "spins opposed in 2/3 of the Eu–Eu pairs at 3.92 Å, 1/3 at 6.79 Å and all at 9.91 Å", "energy_meV_per_magnetic_atom": 7.0}]}, "ground_state": {"method": "r²SCAN", "program": "dft", "energy_above_hull_meV_per_atom": 24}, "notes_on_the_results": {"notes": ["By their coarse meshes of k-points, the list's energies can be several meV off.", "Going by its formulas, the lowest mixture of competing phases holds more trivalent Eu than the crystal does. r²SCAN binds that ion too weakly, and so puts the crystal too low against that mixture.", "The magnetic order is undecided, since the lowest states are too close to rank with confidence. One of them has opposed spins and no net moment, and the values are for another.", "This is the lowest state found from ten collinear starts. The list's distances and energies, per Eu, are from rougher runs with fewer k-points, on the structure relaxed from parallel spins. With the two compared states relaxed and with the full k-points, the best other state lies within 0.1 meV per Eu of it. The list leaves out further states, from +8.0 up.", "r²SCAN puts europium's filled 4f states too high, which often closes a gap, and then makes its magnetic order and spin polarisation unreliable. In that functional the crystal's electrons nearly fill whole bands, so the real one may well be a semiconductor."]}}